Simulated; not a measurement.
{"formula": "Fe2Al13", "space_group": "P-1", "property": "Bader charges", "method": {"name": "r²SCAN, with Bader's analysis of the density", "program": "our DFT code", "known_error": "In our tests on over 100 crystals, our DFT code's and VASP's mean charges of an element differed by 0.01 e in the median, and by about 0.3 e at most, in perchlorates, where our DFT code's match a calculation with all the electrons."}, "notes": ["Sites are numbered by element in the order of the structure's list, and are given only where an element's atoms differ by 0.05 e or more.", "A Bader charge is not an oxidation state: in a salt it's usually smaller, and in an alloy it also counts how the atoms share the space.", "Our own script averages the atoms' charges, and gives any maximum of the density on a bond between two like atoms of a non-metal or metalloid to those atoms.", "Electrons between the atoms, as in an electride, count as an atom's unless the density has a maximum there.", "The remaining notes are on the crystal's structure and ground state.", "r²SCAN puts the magnetic metals Cr, Fe and Co too low in energy beside many of their compounds, so one that has been made can seem unstable, most of all where that element is among its competing phases.", "r²SCAN can give a metal moments that are too large, or that the real one lacks, and can choose the wrong order."], "values": {"mean_charges_e": {"Fe": -1.58, "Al": 0.24}, "charges_of_unlike_sites_e": {"Al1": 0.02, "Al2": 0.54, "Al3": 0.19, "Al4": -0.07, "Al5": 0.34, "Al6": 0.5, "Al7": 0.08}, "mean_basin_volumes_Å3": {"Fe": 19.4, "Al": 14.2}}, "structure": {"cell": {"a": 4.748, "b": 6.188, "c": 8.288, "alpha": 72.24, "beta": 74.53, "gamma": 83.44}, "sites": [["Fe", "2i", 0.1377, 0.7765, 0.4666], ["Al", "1a", 0, 0, 0], ["Al", "2i", 0.0504, 0.4066, 0.7252], ["Al", "2i", 0.2028, 0.1816, 0.2287], ["Al", "2i", 0.2646, 0.6052, 0.9319], ["Al", "2i", 0.3078, 0.0064, 0.6497], ["Al", "2i", 0.4073, 0.3993, 0.4066], ["Al", "2i", 0.4744, 0.7989, 0.1433]], "relaxed_in": "r²SCAN", "starting_structure": "a calculated one from the Alexandria database"}, "ground_state": {"method": "r²SCAN", "program": "our DFT code", "energy_above_hull_meV_per_atom": 80, "magnetic_order": "antiferromagnetic"}, "run_times": {"this_property": ["Our DFT code, r²SCAN single point with Bader charges (30 atoms, 216 k-points, spin-polarised): 1.8 min on 16 vCPUs (AMD EPYC)."]}}